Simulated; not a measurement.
{"film": "Ru", "face": "Ru(10-15)", "precursor": "Ru(Me-amd)2(CO)2", "co_reactants": ["O3", "H2"], "abbreviations": {"HMe-amd": "N,N'-dimethylacetamidine, C4H10N2", "Me-amd": "N,N'-dimethylacetamidinate, C4H9N2"}, "about": "A calculated cycle of thermal atomic layer deposition (ALD), in growth on one face of the film itself, so it says nothing of nucleation on another material. Its values are calculated, and use a measurement only where they say so. The precursor and the process may never have been tried, and volatility wasn't calculated. * marks an adsorbed species, (g) a gas and (s) a solid. Formulas show which atoms are joined, and no multiple bonds.", "caveat": "In rev-vdW-DF2's tests of this slab with Cl, CO and an adatom, a finer k-mesh than the energies' moved an energy of adsorption by up to 0.01 eV (0.6%), a wider cell (where the site was the same) by 0.01 eV (0.6%), and more held layers by 0.13 eV (7.0%), where the percentages are of those energies' mean size.", "series": ["Thermal ALD on Ru(10-15) with O3 and then H2, in which the metal's precursor changes", "Thermal ALD on Ru(10-15) from Ru(Me-amd)2(CO)2, in which the co-reactant changes", "Thermal ALD from Ru(Me-amd)2(CO)2 and O3 and then H2, in which the film or its face changes"], "conditions": "Ru(Me-amd)2(CO)2 at 10 Pa for 2 s, then O3 at 100 Pa for 10 s, then H2 at 100 Pa for 10 s, each followed by 5 s in vacuum.", "method": {"slab": "The slab was cut from the crystal at rev-vdW-DF2's lattice (a = 2.711, c = 4.276 Å), and is 7.2 Å thick, with its lowest 50% of atoms held. It has narrow (0001) terraces, between steps of both close-packed sorts.", "dft": "Plane-wave PAW DFT in our DFT code. Each adsorbed fragment and each step was calculated alone on a slab about 11 to 14 Å wide. Learned potentials proposed poses and paths, and rev-vdW-DF2 gave the structures and the adsorbates' harmonic vibrations. r²SCAN+rVV10, optB88-vdW and RPBE are single points on those. optB88-vdW is close kin to rev-vdW-DF2, so their agreement shows little. RPBE has no dispersion, and can leave a molecule unbound on those structures, which acts as a false barrier to its landing, so its kinetics means little for bulky precursors.", "network": "The steps were listed by rule: the loss of each ligand, the scissions of small fragments, chosen transfers of H and of ligands, and the ways to volatile products. A step outside that list may be faster. A metal complex or silane that any of our cycles doses is taken only in the pose in which it lands, even where a step makes it on the face. Some have a form that is lower by 0.2 to about 2 eV, so such a step can be far too slow. A larger ligand breaks down only by the one or two routes that a rough search with the learned potential PET-MAD found easiest, and takes H in one order. That choice matters: for one Ru precursor, adding other cycles' carbon fragments cut the growth 7 to 600 times, and the precursor's own deposition thousands of times.", "rates": "Harmonic transition-state theory, on the adsorbates' own modes less a saddle's lowest, with those under 50 cm⁻¹ raised to that, and ideal gases with their full entropy. There's no tunnelling, and equivalent paths count once. Diffusion and a molecule's landing in its adsorbed state are assumed to have no barrier. An atom joins or leaves a solid, with no barrier, as a bare adatom. On a flat face a lone one usually lies well above the solid, so the last ligand may leave more easily at a real step or island. A metal atom can also do so with one of the face's O, as at a kink, and in a further run with one halogen. Either can give etching, which may or may not be real. Where DFT's layers of a compound film's own elements, or of Al or Zn, gather into islands, atoms also pass straight between those and the solids, which can speed etching as well as growth, though a step's values are a lone adatom's. Other atoms first have to leave theirs.", "simulation": "Our own mean-field rate equations, with 15 sites a nm² and nothing fitted to measurements, ran from the clean face for up to 100 cycles. Residues can go on building up for thousands, so even a growth that isn't marked as still changing may later fall, or stop. By-products never return, one with a metal, Si or B but no C or H leaves no faster than its vapour pressure in that functional allows (where it isn't also a reactant, and the calculated solids and 100 Pa of O2 can make it up; RPBE's is often many powers of ten above the others', and can give false etching), and the face keeps its structure. In a cycle, residues stay on top and block the face, and a solid that their chemical potentials favour is only noted. The precursor was also run by itself, on the steps that all its cycles on this face share, and once more with its metal's carbides, nitrides, oxides and phosphides free to grow and one atomic layer of the film within reach. Any carbon of its own can also become graphite, with no barrier, in a third such run, and in no other. In those three its own O, and its N except on a nitride, are crowded as its other fragments are. No other solid has a surface of its own, so the model can miss the growth of an oxide that ends a real window. The cycles ended sooner only where they repeated exactly, or were very slow to integrate. Any others are marked as still changing if their deposit varied by over 5% plus 0.005 atoms a nm² in the last 30, unless they swing. A swing's mean can depend on the time steps. Bare foreign adatoms that are under 1e-20 a site name no solid, unless the face also holds islands of them, or bare carbon chains.", "crowding": "A fragment's binding weakens as in DFT's layers of it, or of one with the same two or more atoms other than H, and steeply beyond the densest, which a small cell can make too sharp for a large ligand. Any other, and NH3, is raised by the layer's spreading pressure times its van der Waals footprint, and if it's volatile by at most its binding. Any attraction in DFT's layers is left out, unless single atoms gather into islands. A gas with a calculated vapour pressure counts as volatile above 1e-4 Pa, a sharp switch that can itself start or stop the growth. Only this cycle's own layers lend their curves, so another cycle on this face may crowd the same fragment differently. A molecule that may lie on top of the layer takes almost no room, so one that evaporates slowly can pile up past a layer. A metal complex's saddle is raised as its reactants are, and any other by the mean of its two sides. There are no hydrogen bonds between unlike species, so NH3 and H2O are hindered too much. In 5678 of our rev-vdW-DF2 calculations of a fragment or a saddle in a layer of another, made after this rule was chosen, the mean rise was 0.52 eV, and 0.80 eV by this rule, whose mean error was 0.50 eV (77% of the rises' mean size). 40% of those layers were of O, CO, Cl or F, and 75% on pure metals. A full layer can jam, since a step's products need their whole size in it, which can give a false lack of growth. Growth can be very sensitive to those sizes: making one residue 7% smaller cut one cycle's a hundredfold, and giving fragments that differ only in H their own sizes, in place of one, moved some onsets by over 200 K, in several functionals alike. The model also assumes that H crowds only H, that bare metal atoms crowd only each other, that a co-reactant's own O, N, halogen, Si, B, Al or Zn species crowd only each other (but for O beside a halide or oxide precursor), and that all the rest crowd each other. In DFT's layers those groups do crowd each other. The assumption stands in for a real layer's defects and for reactions on top of it, so the groups' amounts can add up to more than a real face holds. One further run has a single group. Where a layer was calculated in two cells, and its lone fragment binds more strongly in the wider one than in the narrower, that gain is left out, as is any smaller repulsion. Here an adsorbed metal atom with two or more O and nothing else is crowded as those O are, since by its footprint it would take the place of a layer of O. DFT's few cells of such oxides among O crowd them less than that, so their escape may be underestimated."}, "checks_against_measurements": ["This model missed our pass mark against published processes (70% of each outcome right, and temperatures within 50 K, better than guessing their median and 75% in order). So did an earlier version, whose cases guided its changes. It ran at its own doses, on flat faces, and is fitted to no case, but wasn't built blind to any. Growth counted, self-limited or not, at any temperature that the paper tried, unless one foreign solid stayed favoured. The figures are rev-vdW-DF2's. Its new cases are too few for a pass. Of 6 processes that grew the metal, it grew it in 3, but all of those are just old cases with one more dose. In 6 that grew an oxide or a nitride, it grew no metal, but nothing else either. For 7 precursors, its temperatures of decomposition were a mean 219 K from the published ones (42% of the absolute temperature; +162 K with its sign), or 120 K (23%; +40 K) if their carbon can become graphite, against 85 K for guessing their median. Many of the published ones are only upper bounds, and one is disputed. On the old cases, which are no test of the changes, it grew the metal in 19 of the 24 that did (RPBE in 4, and rev-vdW-DF2 in 2 if every adsorbate crowds every other), and wrongly in 3 of the 11 that didn't. It was off by 78 K (16%; +58 K) in 18 lowest reported temperatures of growth, against 47 K for guessing, and by 267 K (50%; +255 K) in 8 of decomposition, or 126 K (24%; +37 K) with graphite, against 86 K. Temperatures outside 50 to 650 °C count as those ends, and without graphite 9 of the 15 precursors didn't decompose below 650 °C. Most of the processes that grew the metal burn the ligands of Ru, Rh or Ir, and none confirms the model's growth from a chloride, or of a silicide or an aluminide.", "Against the tabulated enthalpies of 26 whole reactions of 12 precursors (halides, carbonyls and RuO₄), for each molecule of precursor, the mean absolute error was 1.57 eV (47% of the mean size) in rev-vdW-DF2, 1.59 (47%) in r²SCAN+rVV10, 1.94 (57%) in optB88-vdW and 1.76 (52%) in RPBE. Every one was too far uphill in every method, so the methods' spread doesn't show this error. VASP repeated three of them in all but RPBE, and was a further 0.05 to 0.36 eV uphill (2% to 13% of the error). In rev-vdW-DF2, 93 differences between them of over 0.3 eV (5.1 on average) were 15% off, and 95% had the right sign. So rev-vdW-DF2 missed our pass mark (0.5 eV and 15%). For 3 that burn two precursors' ligands, the mean absolute error was 5.53 eV (8.9% of the mean size) in rev-vdW-DF2, 4.46 (7.1%) in r²SCAN+rVV10, 5.67 (9.1%) in optB88-vdW and 4.88 (7.8%) in RPBE. So rev-vdW-DF2 missed our pass mark (the same).", "Against 15 barriers of small molecules on Ru, Rh, Ir and NiAl, derived from measurements (three are those of functionals that match molecular beams, one of them RPBE), the mean absolute error was 0.41 eV (46% of the mean size) in rev-vdW-DF2, 0.50 (55%) in r²SCAN+rVV10, 0.35 (39%) in optB88-vdW and 0.16 (18%) in RPBE. On average rev-vdW-DF2 put the 7 from the gas 0.56 eV (77%) too low, the 5 splittings on the surface 0.29 eV (31%) too low and the 3 recombinations 0.28 eV (22%) too high. In rev-vdW-DF2, 29 differences between them of over 0.2 eV (0.87 on average) were 58% off, and 86% had the right sign. So rev-vdW-DF2 missed our pass mark (0.2 eV and 25%, with differences under 50% off and 85% right in sign). RPBE met it. Trends between faces are barely tested. No measured case had a halogen, a precursor or a large ligand, or was on Mo or a silicide.", "Against 9 binding energies of H, O and small molecules on Ru, Rh and Ir, derived from measurements, the mean absolute error was 0.33 eV (29% of the mean size) in rev-vdW-DF2, 0.49 (43%) in r²SCAN+rVV10, 0.33 (29%) in optB88-vdW and 0.29 (25%) in RPBE. In rev-vdW-DF2, all of them were too strong. RPBE's error is mostly that of NH₃ and two alkanes, which it binds too weakly or not at all. In rev-vdW-DF2, 7 differences between them of over 0.2 eV (0.61 on average) were 25% off, and 100% had the right sign. So rev-vdW-DF2 missed our pass mark (0.2 eV and 25%, with differences under 50% off and 85% right in sign). Trends between faces are barely tested. No measured case had a halogen, a precursor or a large ligand, or was on Mo or a compound."], "this_network": {"fragments": 97, "steps": {"with a saddle": 181, "with no saddle on their lowest proposed path": 3, "with an estimated top": 3}, "layers": 17}, "how_steps_are_given": "Each functional's list is the reaction energy and the barrier (electronic, in eV), and log10 of the rate constant per second at 200, 300 and 400 °C. All are for the bare face, and count from reactants that lie apart, so crowding changes them. A rate is the constant times each reactant's coverage, and a landing's is for one site at its dose's pressure. The bonds and the prefactor are rev-vdW-DF2's, and the prefactor goes with the electronic barrier at 300 °C. The lists of fastest steps rank only scissions, chosen transfers and desorption, and not additions or most other reverse steps, which may be faster.", "cycle": {"simulation": "rev-vdW-DF2's at 250 °C", "outcome": "self-limited growth", "its last cycle's balance for each Ru atom, to two figures, without traces but with side reactions, which an endless supply of gas can make huge": "Ru(Me-amd)2(CO)2(g) + 1.1e+06 O3(g) → Ru(s) + 1.5 CH3NC(CH3)NCH2(g) + 1.1 CO2(g) + 0.95 HCN(g) + 2 CO(g) + 1.5 H2(g) + 1.7e+06 O2(g) + 1.1 H2O(g)", "doubt": "For its gases to leave at 250 °C, the model's crowding has to weaken their binding: CH3NC(CH3)NCH2's by at least 1.6 eV. On a real face they may stay, or react in another way.", "route": "One closed route along that cycle's net flows, for one unit of Ru. Others run beside it, so its net reaction needn't be the balance. On balance this route takes up no H2.", "net": {"reaction": "Ru(Me-amd)2(CO)2(g) + 1/3 O3(g) → Ru(s) + 2 CH3NC(CH3)NCH2(g) + 2 CO(g) + H2O(g)", "electronic energy, and free energy at 200, 300 and 400 °C with each gas at 1 bar, in eV": {"rev-vdW-DF2": [1.77, -1.17, -1.73, -2.28], "r²SCAN+rVV10": [1.97, -0.98, -1.53, -2.08], "optB88-vdW": [1.8, -1.15, -1.7, -2.25], "RPBE": [0.91, -2.04, -2.6, -3.15]}, "agreement": "The functionals agree on the sign at 300 °C, where they differ by up to 1.07 eV, or 57% of its mean size.", "by_other_methods": {"about": "Enthalpy at 298 K, partly from measurement. The gases and the solid's free atoms are in each method, in Gaussians, with rev-vdW-DF2's vibrations. The atoms condense by their elements' measured enthalpies of sublimation (CRC Handbook, 2000), and a compound forms from its elements in rev-vdW-DF2. It has no spin–orbit coupling, whose lowering of a heavy atom would put deposition further downhill. No rate or simulation uses it. Against the tabulated enthalpies of 12 reductions of gaseous halides and oxides by H₂, the mean absolute error was 0.46 eV (20% of the mean size) in ωB97M-V, 0.55 (23%) in ωB97M(2) and 0.35 (15%) in CCSD(T). So ωB97M-V missed our pass mark (0.5 eV and 15%). On the 26 reactions by which the slabs' methods were checked, the mean absolute error was 0.72 eV (21% of the mean size) in ωB97M-V, 0.85 (25%) in ωB97M(2) and 0.32 (9.4%) in CCSD(T). On the 3 that burn ligands, the mean absolute error was 1.68 eV (2.7% of the mean size) in ωB97M-V, 1.68 (2.7%) in ωB97M(2) and 0.32 (2.1%) in CCSD(T) (on the 1 that gave a value). No scored case had Rh or Ir.", "enthalpy_at_25_°C_eV": {"CCSD(T)": 0.47, "ωB97M-V": -0.01, "ωB97M(2)": 0.84}}}, "doses": [{"dose": "Ru(Me-amd)2(CO)2", "sum": "Ru(Me-amd)2(CO)2(g) → Ru(s) + 2 CH3NC(CH3)NCH2(g) + 2 CO(g) + H2(g)", "steps": [{"step": "Ru(Me-amd)2(CO)2(g) → Ru(Me-amd)2(CO)2*", "rev-vdW-DF2": [-5.67, 0.0, 3.6, 3.6, 3.6], "r²SCAN+rVV10": [-6.44, 0.0, 3.6, 3.6, 3.6], "optB88-vdW": [-5.54, 0.0, 3.6, 3.6, 3.6], "RPBE": [-1.88, 0.0, 3.6, 3.6, 3.6]}, {"step": "Ru(Me-amd)2(CO)2* → Ru(Me-amd)(CO)2* + Me-amd*", "rev-vdW-DF2": [-1.55, 0.14, 11.5, 11.8, 12.0], "r²SCAN+rVV10": [-1.64, 0.12, 11.8, 12.0, 12.2], "optB88-vdW": [-1.56, 0.08, 12.2, 12.4, 12.5], "RPBE": [-2.07, 0.04, 12.5, 12.6, 12.7], "bonds_at_the_saddle": "Ru–N 2.56 Å", "log10_prefactor": 13.0}, {"step": "Ru(Me-amd)(CO)2* → Ru(Me-amd)(CO)* + CO*", "rev-vdW-DF2": [-0.17, 0.08, 12.0, 12.2, 12.3], "r²SCAN+rVV10": [-0.22, 0.09, 11.8, 12.0, 12.2], "optB88-vdW": [-0.1, 0.04, 12.4, 12.5, 12.6], "RPBE": [-0.2, 0.0, 13.0, 13.1, 13.1], "bonds_at_the_saddle": "Ru–C 2.26 Å", "log10_prefactor": 12.9}, {"step": "Ru(Me-amd)(CO)* → Ru(Me-amd)* + CO*", "rev-vdW-DF2": [-0.17, 0.15, 11.4, 11.6, 11.8], "r²SCAN+rVV10": [-0.23, 0.21, 10.7, 11.1, 11.4], "optB88-vdW": [-0.09, 0.1, 11.9, 12.1, 12.2], "RPBE": [0.1, 0.1, 11.6, 11.8, 12.0], "bonds_at_the_saddle": "Ru–C 2.36 Å", "log10_prefactor": 12.9}, {"step": "Ru(Me-amd)* → Ru* + Me-amd*", "note": "Its lowest proposed path had no saddle. Any further barrier is the height of a pose on that path over the lowest one.", "rev-vdW-DF2": [-0.16, 0.25, 11.0, 11.6, 12.0], "r²SCAN+rVV10": [-0.18, 0.3, 10.6, 11.2, 11.6], "optB88-vdW": [-0.17, 0.22, 11.4, 11.8, 12.2], "RPBE": [-0.17, 0.13, 12.4, 12.7, 12.9], "log10_prefactor": 13.8}, {"step": "Me-amd* → CH3NC(CH3)NCH2* + H*", "times": "2", "rev-vdW-DF2": [-0.16, 0.67, 7.3, 8.3, 9.0], "r²SCAN+rVV10": [0.7, 7.0, 8.1, 8.8], "optB88-vdW": [-0.1, 0.77, 6.3, 7.5, 8.3], "RPBE": [-0.09, 0.85, 5.5, 6.8, 7.7], "bonds_at_the_saddle": "C–H 1.54 Å", "log10_prefactor": 14.2}, {"step": "CH3NC(CH3)NCH2* → CH3NC(CH3)NCH2(g)", "times": "2", "rev-vdW-DF2": [3.74, 3.74, -20.5, -13.6, -8.9], "r²SCAN+rVV10": [4.12, 4.12, -24.5, -17.0, -11.7], "optB88-vdW": [3.71, 3.71, -20.1, -13.4, -8.6], "RPBE": [2.32, 2.32, -5.3, -1.1, 1.8], "log10_prefactor": 19.2}, {"step": "CO* → CO(g)", "times": "2", "rev-vdW-DF2": [2.17, 2.17, -6.0, -2.1, 0.7], "r²SCAN+rVV10": [2.4, 2.4, -8.5, -4.1, -1.1], "optB88-vdW": [2.03, 2.03, -4.6, -0.9, 1.7], "RPBE": [1.42, 1.42, 2.0, 4.5, 6.3], "log10_prefactor": 17.0}, {"step": "2 H* → H2*, with no saddle by assumption", "note": "Many starts of H2* fell apart as they relaxed on the learned potential PET-MAD, so the simulation lets it split and rejoin with no saddle, beside any path that has one. DFT didn't test that.", "reaction_energy_eV": {"rev-vdW-DF2": 0.68, "r²SCAN+rVV10": 0.75, "optB88-vdW": 0.67, "RPBE": 0.64}}, {"step": "H2* → H2(g)", "rev-vdW-DF2": [0.61, 0.61, 7.9, 9.0, 9.7], "r²SCAN+rVV10": [0.76, 0.76, 6.3, 7.6, 8.5], "optB88-vdW": [0.55, 0.55, 8.5, 9.5, 10.1], "RPBE": [0.41, 0.41, 10.0, 10.7, 11.1], "log10_prefactor": 14.3}, {"step": "Ru* → Ru(s)", "reaction_energy_eV": {"rev-vdW-DF2": -0.42, "r²SCAN+rVV10": -0.42, "optB88-vdW": -0.39, "RPBE": -0.36}}]}, {"dose": "O3", "sum": "1/3 O3(g) → O*", "steps": [{"step": "O3(g) → O3*", "times": "1/3", "rev-vdW-DF2": [-4.0, 0.0, 5.1, 5.0, 5.0], "r²SCAN+rVV10": [-4.37, 0.0, 5.1, 5.0, 5.0], "optB88-vdW": [-4.08, 0.0, 5.1, 5.0, 5.0], "RPBE": [-3.33, 0.0, 5.1, 5.0, 5.0]}, {"step": "O3* → O2* + O*, with no saddle by assumption", "times": "1/3", "note": "Many starts of O3* fell apart as they relaxed on the learned potential PET-MAD, so the simulation lets it split and rejoin with no saddle, beside any path that has one. DFT didn't test that.", "reaction_energy_eV": {"rev-vdW-DF2": -3.34, "r²SCAN+rVV10": -3.54, "optB88-vdW": -3.36, "RPBE": -3.2}}, {"step": "O2* → 2 O*, with no saddle by assumption", "times": "1/3", "note": "Many starts of O2* fell apart as they relaxed on the learned potential PET-MAD, so the simulation lets it split and rejoin with no saddle, beside any path that has one. DFT didn't test that.", "reaction_energy_eV": {"rev-vdW-DF2": -3.57, "r²SCAN+rVV10": -3.83, "optB88-vdW": -3.57, "RPBE": -3.41}}]}, {"dose": "H2", "sum": "H2(g) + O* → H2O(g)", "steps": [{"step": "H2(g) → H2*", "rev-vdW-DF2": [-0.61, 0.0, 5.8, 5.7, 5.7], "r²SCAN+rVV10": [-0.76, 0.0, 5.8, 5.7, 5.7], "optB88-vdW": [-0.55, 0.0, 5.8, 5.7, 5.7], "RPBE": [-0.41, 0.0, 5.8, 5.7, 5.7]}, {"step": "H2* → 2 H*, with no saddle by assumption", "note": "Many starts of H2* fell apart as they relaxed on the learned potential PET-MAD, so the simulation lets it split and rejoin with no saddle, beside any path that has one. DFT didn't test that.", "reaction_energy_eV": {"rev-vdW-DF2": -0.68, "r²SCAN+rVV10": -0.75, "optB88-vdW": -0.67, "RPBE": -0.64}}, {"step": "H* + O* → OH*", "rev-vdW-DF2": [0.39, 1.27, 0.4, 2.7, 4.3], "r²SCAN+rVV10": [0.43, 1.38, -0.8, 1.6, 3.4], "optB88-vdW": [0.38, 1.32, -0.2, 2.2, 3.9], "RPBE": [0.34, 1.34, -0.4, 2.0, 3.7], "bonds_at_the_saddle": "O–H 1.42 Å", "log10_prefactor": 13.8}, {"step": "OH* + H* → H2O*", "rev-vdW-DF2": [0.83, 1.33, -0.3, 2.0, 3.7], "r²SCAN+rVV10": [0.91, 1.45, -1.6, 1.0, 2.8], "optB88-vdW": [0.84, 1.39, -0.9, 1.5, 3.3], "RPBE": [0.77, 1.46, -1.8, 0.8, 2.7], "bonds_at_the_saddle": "O–H 1.33 Å", "log10_prefactor": 13.7}, {"step": "H2O* → H2O(g)", "rev-vdW-DF2": [0.84, 0.84, 6.6, 8.0, 9.0], "r²SCAN+rVV10": [1.0, 1.0, 4.9, 6.6, 7.8], "optB88-vdW": [0.83, 0.83, 6.7, 8.1, 9.0], "RPBE": [0.41, 0.41, 11.2, 11.8, 12.2], "log10_prefactor": 15.4}]}]}, "competing_reactions": {"fastest_steps_of_each_reactant_and_ligand": {"Ru(Me-amd)2(CO)2*": [{"step": "Ru(Me-amd)2(CO)2* → Ru(Me-amd)(CO)2* + Me-amd*", "values": "as above"}, {"step": "Ru(Me-amd)2(CO)2* → Ru(Me-amd)2(CO)* + CO*", "note": "Its top is the highest of several saddles.", "rev-vdW-DF2": [-1.06, 0.45, 8.1, 8.9, 9.5], "r²SCAN+rVV10": [-1.11, 0.54, 7.1, 8.1, 8.8], "optB88-vdW": [-1.07, 0.48, 7.8, 8.7, 9.3], "RPBE": [-1.18, 0.49, 7.6, 8.5, 9.2], "bonds_at_the_saddle": "Ru–C 3.23 Å", "log10_prefactor": 12.9}, {"step": "Ru(Me-amd)2(CO)2* → Ru(CH3NC(CH3)NCH2)(Me-amd)(CO)2* + H*", "note": "Its top is the highest of several saddles.", "rev-vdW-DF2": [-0.29, 0.73, 7.2, 8.3, 9.1], "r²SCAN+rVV10": [-0.34, 0.82, 6.3, 7.6, 8.5], "optB88-vdW": [-0.24, 0.87, 5.8, 7.1, 8.1], "RPBE": [-0.15, 0.93, 5.2, 6.6, 7.7], "bonds_at_the_saddle": "C–H 1.58 Å", "log10_prefactor": 14.8}, {"step": "Ru(Me-amd)2(CO)2* → Ru(Me-amd)2(CO)2(g)", "rev-vdW-DF2": [5.67, 5.67, -35.4, -24.9, -17.5], "r²SCAN+rVV10": [6.44, 6.44, -43.6, -31.6, -23.3], "optB88-vdW": [5.54, 5.54, -34.1, -23.8, -16.6], "RPBE": [1.88, 1.88, 4.9, 8.4, 10.8], "log10_prefactor": 25.0}], "O3*": [{"step": "O3* → O2* + O*, with no saddle by assumption", "values": "as above"}, {"step": "O3* → O2* + O*", "note": "Its lowest proposed path had no saddle. Any further barrier is the height of a pose on that path over the lowest one. In DFT further bonds parted beyond its top.", "rev-vdW-DF2": [-3.34, 10.1, 10.5, 10.7], "r²SCAN+rVV10": [-3.54, 10.0, 10.4, 10.7], "optB88-vdW": [-3.36, 0.18, 10.1, 10.5, 10.7], "RPBE": [-3.2, 0.33, 8.5, 9.2, 9.6], "log10_prefactor": 12.1}, {"step": "O3* → O3(g)", "rev-vdW-DF2": [4.0, 4.0, -26.2, -18.9, -13.8], "r²SCAN+rVV10": [4.37, 4.37, -30.1, -22.1, -16.5], "optB88-vdW": [4.08, 4.08, -27.0, -19.5, -14.3], "RPBE": [3.33, 3.33, -19.0, -13.0, -8.7], "log10_prefactor": 16.3}], "H2*": [{"step": "H2* → 2 H*, with no saddle by assumption", "values": "as above"}, {"step": "H2* → 2 H*", "rev-vdW-DF2": [-0.68, 0.11, 12.3, 12.5, 12.6], "r²SCAN+rVV10": [-0.75, 0.07, 12.7, 12.8, 12.8], "optB88-vdW": [-0.67, 0.12, 12.1, 12.3, 12.4], "RPBE": [-0.64, 0.13, 12.1, 12.2, 12.4], "bonds_at_the_saddle": "H–H 1.23 Å", "log10_prefactor": 13.4}, {"step": "H2* → H2(g)", "values": "as above"}], "Me-amd*": [{"step": "Me-amd* → CH3NC(CH3)NCH2* + H*", "values": "as above"}, {"step": "Me-amd* + O* → CH3NC(CH3)NCH2* + OH*", "rev-vdW-DF2": [0.23, 1.62, -3.4, -0.7, 1.3], "r²SCAN+rVV10": [0.24, 1.64, -3.6, -0.8, 1.1], "optB88-vdW": [0.27, 1.71, -4.4, -1.5, 0.5], "RPBE": [0.25, 1.95, -6.9, -3.6, -1.2], "bonds_at_the_saddle": "C–H 1.51 Å, H–O 1.15 Å", "log10_prefactor": 13.6}], "CO*": [{"step": "CO* → C* + O*", "rev-vdW-DF2": [-0.33, 0.89, 3.5, 5.1, 6.2], "r²SCAN+rVV10": [-0.4, 0.94, 3.0, 4.7, 5.9], "optB88-vdW": [-0.28, 0.9, 3.3, 5.0, 6.1], "RPBE": [-0.35, 0.93, 3.1, 4.8, 6.0], "bonds_at_the_saddle": "C–O 1.93 Å", "log10_prefactor": 13.0}, {"step": "CO* → CO(g)", "values": "as above"}]}, "the_precursor_alone": {"about": "One dose and purge of the precursor on the clean face at 400 °C, in rev-vdW-DF2's simulation.", "gases_given_off_less_taken_up_per_nm2": {"H2(g)": 35, "CO(g)": 20, "HCN(g)": 17, "CH3NC(CH3)NCH2(g)": 11, "Ru(Me-amd)2(CO)2(g)": -9.9, "N2(g)": 0.1, "CO2(g)": 0.014}, "left_on_each_nm2": {"C2*": 8.6}, "doubt": "For its gases to leave at 400 °C, the model's crowding has to weaken their binding: CH3NC(CH3)NCH2's by at least 1.1 eV. On a real face they may stay, or react in another way.", "one_of_its_routes": "Ru(Me-amd)2(CO)2(g) → Ru(s) + 2 CH3NC(CH3)NCH2(g) + 2 CO(g) + H2(g)", "steps": [{"step": "Ru(Me-amd)2(CO)2(g) → Ru(Me-amd)2(CO)2*", "values": "as above"}, {"step": "Ru(Me-amd)2(CO)2* → Ru(Me-amd)(CO)2* + Me-amd*", "values": "as above"}, {"step": "Ru(Me-amd)(CO)2* → Ru(Me-amd)(CO)* + CO*", "values": "as above"}, {"step": "Ru(Me-amd)(CO)* → Ru(Me-amd)* + CO*", "values": "as above"}, {"step": "Ru(Me-amd)* → Ru* + Me-amd*", "values": "as above"}, {"step": "Me-amd* → CH3NC(CH3)NCH2* + H*", "times": "2", "values": "as above"}, {"step": "CH3NC(CH3)NCH2* → CH3NC(CH3)NCH2(g)", "times": "2", "values": "as above"}, {"step": "CO* → CO(g)", "times": "2", "values": "as above"}, {"step": "2 H* → H2*, with no saddle by assumption", "values": "as above"}, {"step": "H2* → H2(g)", "values": "as above"}, {"step": "Ru* → Ru(s)", "values": "as above"}]}, "by_thermodynamics": {"about": "Each reactant's most favourable overall reaction by itself or with the film, whatever its rate, among the calculated solids and this network's gases, by rev-vdW-DF2's free energy at 300 °C.", "Ru(Me-amd)2(CO)2": {"reaction": "Ru(Me-amd)2(CO)2(g) → Ru(s) + 9/2 C(s) + CO2(g) + 2 N2(g) + 9/2 CH4(g)", "electronic energy, and free energy at 200, 300 and 400 °C with each gas at 1 bar, in eV": {"rev-vdW-DF2": [-3.36, -7.7, -8.5, -9.28], "r²SCAN+rVV10": [-3.4, -7.74, -8.54, -9.33], "optB88-vdW": [-3.38, -7.72, -8.52, -9.3], "RPBE": [-4.24, -8.58, -9.38, -10.17]}, "agreement": "The functionals agree on the sign at 300 °C, where they differ by up to 0.88 eV, or 10% of its mean size."}, "O3": {"reaction": "3/2 Ru(s) + O3(g) → 3/2 RuO2(s)", "electronic energy, and free energy at 200, 300 and 400 °C with each gas at 1 bar, in eV": {"rev-vdW-DF2": [-6.59, -5.51, -5.3, -5.09], "r²SCAN+rVV10": [-7.4, -6.32, -6.11, -5.9], "optB88-vdW": [-7.05, -5.96, -5.75, -5.54], "RPBE": [-5.23, -4.15, -3.94, -3.73]}, "agreement": "The functionals agree on the sign at 300 °C, where they differ by up to 2.17 eV, or 41% of its mean size."}, "H2": "none"}, "decomposition_in_the_gas": {"method": "Single points in Gaussian bases in our DFT code, on PBE0-D3(BJ) structures, for the single steps that a search with the learned potential OrbMol-v2 found likeliest. Saddles have transition-state theory's rates, and bonds that break without one a ceiling, from rejoining at every collision. The rates are for 10 Pa of the vapour in 100 Pa of N2, and are forward ones alone, so less is lost where the products rejoin. Surfaces, chains and routes of several steps aren't counted, and can be far faster. Against 5 measured rates of silanes' and aluminium alkyls' eliminations at high pressure, the rates were off by a mean factor of 18.1 in ωB97M-V, 19.8 in PBE0-D3(BJ) and 86.0 in r²SCAN-D4. As free-energy barriers, in ωB97M-V, 8 differences between them of over 0.2 eV (0.68 on average) were 29% off, and 100% had the right sign. So ωB97M-V missed our pass mark (tenfold, with differences under 50% off and 85% right in sign). No transition metal's rate was checked, nor the slowing at low pressure. These rates aren't in the simulation.", "Ru(Me-amd)2(CO)2": {"fastest_at_400_°C": "Ru(Me-amd)2(CO)2 → Ru(Me-amd)2(CO) + CO", "log10 of a ceiling on the calculated channels' forward rate per second at 200, 300 and 400 °C": {"ωB97M-V": [0.5, 3.6, 5.7], "PBE0-D3(BJ)": [-1.7, 1.6, 4.0], "r²SCAN-D4": [-1.7, 2.1, 3.8], "ωB97M(2)": [-1.5, 2.0, 4.4], "CCSD(T)": [-0.5, 2.7, 5.0]}}, "O3": {"fastest_at_400_°C": "O3 → O2 + O", "log10 of a ceiling on the calculated channels' forward rate per second at 200, 300 and 400 °C": {"ωB97M-V": [0.5, 1.8, 2.7], "PBE0-D3(BJ)": [0.5, 1.8, 2.7], "r²SCAN-D4": [-1.4, 0.2, 1.4], "ωB97M(2)": [0.3, 1.6, 2.5], "CCSD(T)": [-1.6, 0.1, 1.3]}}, "H2": {"fastest_at_400_°C": "H2 → 2 H", "log10 of a ceiling on the calculated channels' forward rate per second at 200, 300 and 400 °C": {"ωB97M-V": [-39.8, -31.6, -25.8], "PBE0-D3(BJ)": [-38.0, -30.1, -24.5], "r²SCAN-D4": [-39.4, -31.3, -25.6], "ωB97M(2)": [-39.8, -31.6, -25.8], "CCSD(T)": [-40.2, -31.9, -26.1]}}}}, "simulated_growth": {"about": "Simulated every 25 °C. Growth is the metal's atoms a nm² in the last cycle, and counts from 0.15. It's unlimited, as in chemical vapour deposition, if it's over 30 or if a dose of the precursor by itself still deposits over a quarter as much after 200 to 1,900 s of it, on the shared steps, which lack any traps or routes that this cycle's add. That deposit may then still be changing, by tenfold or more. What one reactant deposits otherwise is named at about that share, and etching is a net loss of the metal. Such rates assume an endless supply of gas. Self-limited growth needn't be saturated, since the cycle may clear the residues that stop a reactant by itself. A window is where growth is self-limited, the metal's share of the deposit is within 9 at.% of the film's, the precursor doesn't go on depositing with its residues, and no foreign solid is named. One is named only if it's favoured at the end of every dose (in unlimited growth, of the precursor's), among the elements and the incomplete set of compounds, nearly all binary, that were calculated. The face also has to hold over one atom a nm² of each of its foreign elements, even if only in whole ligands, so a solid may be favoured within a window too. Of several, the one that gains most for each of its atoms is named, though another may be more stable. Wherever growth passed those tests as self-limited, up to five cycles were also run with the precursor's dose 100 times as long, and likewise with that of any co-reactant with Al or Zn. The precursor's part of a deposit is its metal, and that co-reactant's is all the rest. Unless that part was then under 4.5 atoms a nm², or under 7.5 times the usual growth, whole runs followed with the dose 10 and 100 times as long, and one that swings gives its mean. A rise from one length to the next is steep if each usual dose's length adds over 0.15 atoms a nm², and over a quarter of the usual growth. Growth doesn't count as self-limited where that part passes 45 atoms a nm² (80 for the precursor on a metal, with a co-reactant of Si or B, or with one of Al or Zn where the precursor alone deposits under 0.15) with or after a steep rise, even if it then levels off. Where the hundredfold dose gave under 45, but over 13.5 and over 22.5 times the usual growth, a dose 1,000 times as long was run too, which counts only if its own rise is steep. All those runs start from the clean face, which a longer dose can poison sooner, so a rise can be missed. The amounts are given up to 400 °C, and not for the further runs. All four functionals put every checked deposition from a halide, a carbonyl or RuO4 too far uphill, by about half of its enthalpy's mean size, so a lack of growth, or etching, may be false even where they agree.", "doubt": "In the model all sites are alike, and each fragment and top has the best place that was found, so on this face every site can act as the step's edge, and the terraces have no paths of their own. As the precursor lands, a ligand already lets go of much of its hold on the metal, so its binding includes that, and its first barriers aren't those of the whole molecule. Whether a search finds such a form is partly chance, and can make similar precursors' binding differ by over 2 eV. The precursor's carbon has no sink in the model's main runs, so any that stays shuts the face, and limits the growth by assumption. A lack of deposition by the precursor alone, or a window's upper end, is therefore no sign that it's stable. In the other limit, if its carbon can also become graphite with no barrier, which may be too easy, the precursor alone first goes on depositing at 125 °C in rev-vdW-DF2. Only bare C atoms and chains become graphite, so any other fragments can jam the face, and delay that by over 100 K. RuO2 or RuO3 leaves as fast as its vapour pressure in the model allows at 550 to 650 °C in rev-vdW-DF2; 600 to 650 °C in r²SCAN+rVV10; 525 to 650 °C in optB88-vdW; 400 to 600 °C in RPBE. That rate is an upper bound, and the pressure can be several powers of ten off, so any etching, onset or end of growth there is unsure. Growth counts as self-limited at 125 and 250 to 500 °C in optB88-vdW, though it's unlimited at a lower temperature. Only thresholds tell the two apart, so it may still rise in step with the dose. Growth counts as self-limited at 200 to 275 °C in rev-vdW-DF2, but may not be saturated, since at up to 100 K less the deposit rises steeply with a longer dose. Up to 400 °C the film is etched as RuO4 in only some functionals (300 to 400 °C in RPBE), so that may be their error. Whether rev-vdW-DF2 has a window rests on which adsorbates are assumed to crowd each other.", "rev-vdW-DF2": {"outcomes": {"50 °C": "no growth of Ru", "75 to 100 °C": "self-limited growth", "125 to 175 °C": "growth; the deposit rises steeply with a longer dose of Ru(Me-amd)2(CO)2, to several layers", "200 to 500 °C": "self-limited growth", "525 to 650 °C": "etching"}, "°C": [100, 150, 200, 250, 300, 350, 400], "Ru in a cycle": [1.1, 7.8, 10, 15, 14, 12, 9.7], "Ru from the precursor alone, with no sink for its carbon": [0.029, 0.012, 0.0051, 0.007, 0.012, 0.015, 0.028], "Ru from the precursor alone, if its residues can form solids, and its carbon graphite, with no barrier": [0.067, 5.2, 15, 44, 110, 280, 640], "atoms a nm² in a cycle with longer doses of Ru(Me-amd)2(CO)2": {"75 °C": {"times as long": [1, 10, 100], "Ru": [0.22, 3.1, 6.2]}, "125 °C": {"times as long": [1, 10, 100], "Ru": [2.7, 25, 78]}, "150 °C": {"times as long": [1, 10, 100], "Ru": [7.8, 42, 120]}, "175 °C": {"times as long": [1, 10, 100], "Ru": [8.8, 40, 84]}}, "still_changing_in_the_last_cycle": "50 °C", "earlier_cycles_that_did_grow_where_the_last_doesn't,_if_ten_or_more": {"50 °C": 26}, "C left in broken ligands by its first dose": [10, 11, 12, 16, 17, 17, 17], "at_50_°C_where_the_cycles_give_no_growth": {"left_on_each_nm2": {"H*": 6.0, "O*": 4.6, "CH3CNC*": 3.0, "CHCNC*": 1.1}, "most_limiting_step": "H* + O* → OH*, in the dose and purge of H2. Its barrier on the bare face is 1.27 eV. Made ten times faster both ways, it raises the growth a few cycles later from 0.053 to 0.14, the most of 25 tried that pile up no residue. Over the last 20 of 200 more cycles the mean growth is 0.13 with that haste, and 0.053 without."}}, "r²SCAN+rVV10": {"outcomes": {"50 to 125 °C": "no growth of Ru", "150 to 525 °C": "self-limited growth", "550 to 650 °C": "etching"}, "°C": [100, 150, 200, 250, 300, 350, 400], "Ru in a cycle": [0.12, 0.73, 6.9, 15, 10, 7.8, 6.6], "Ru from the precursor alone, with no sink for its carbon": [0, 0.027, 0.0097, 0, 0, 0, 0], "Ru from the precursor alone, if its residues can form solids, and its carbon graphite, with no barrier": [0, 0.17, 13, 38, 130, 350, 860], "atoms a nm² in a cycle with longer doses of Ru(Me-amd)2(CO)2": {"150 °C": {"times as long": [1, 10, 100], "Ru": [0.73, 4.2, 16]}}, "still_changing_in_the_last_cycle": "75 °C", "earlier_cycles_that_did_grow_where_the_last_doesn't,_if_ten_or_more": {"100 °C": 10, "125 °C": 15}, "C left in broken ligands by its first dose": [10, 11, 12, 17, 18, 18, 18], "at_125_°C_where_the_cycles_give_no_growth": {"left_on_each_nm2": {"H*": 6.0, "CHCNC*": 3.3, "O*": 2.9, "CN*": 0.74}, "most_limiting_step": "CH3NC(CH3)NCH2* → CH3NC(CH3)NCH2(g), in the dose and purge of Ru(Me-amd)2(CO)2. Its barrier on the bare face is 4.12 eV. Made ten times faster both ways, it raises the growth a few cycles later from 0.15 to 2, the most of 32 tried that pile up no residue. Over the last 20 of 200 more cycles the mean growth is 2 with that haste, and 0.15 without."}}, "optB88-vdW": {"outcomes": {"50 to 75 °C": "self-limited growth", "100 °C": "unlimited growth, with solid C favoured", "125 °C": "self-limited growth", "150 to 225 °C": "unlimited growth, with solid C favoured", "250 to 500 °C": "self-limited growth", "525 to 650 °C": "etching"}, "°C": [100, 150, 200, 250, 300, 350, 400], "Ru in a cycle": [39, 56, 55, 23, 16, 13, 11], "Ru from the precursor alone, with no sink for its carbon": [0, 0, 0.017, 0.017, 0.023, 0.023, 0.029], "Ru from the precursor alone, if its residues can form solids, and its carbon graphite, with no barrier": [0, 0, 110, 700, 3100, 8400, 18000], "atoms a nm² in a cycle with longer doses of Ru(Me-amd)2(CO)2": {"50 °C, where a longer dose's amounts are still changing": {"times as long": [1, 10, 100, 1000], "Ru": [0.37, 1.3, 39, 0.032]}}, "still_changing_in_the_last_cycle": "50 °C", "C left in broken ligands by its first dose": [10, 14, 17, 18, 18, 17, 17]}, "RPBE": {"outcomes": {"50 °C": "no growth of Ru, with solid RuO2 favoured", "75 °C": "no growth of Ru", "100 to 175 °C": "unlimited growth", "200 °C": "growth; the deposit rises steeply with a longer dose of Ru(Me-amd)2(CO)2, to several layers", "225 to 275 °C": "unlimited growth", "300 to 650 °C": "etching"}, "°C": [100, 150, 200, 250, 300, 350, 400], "Ru in a cycle": [0.22, 0.84, 19, 94, -120, -2800, -22000], "Ru from the precursor alone, with no sink for its carbon": [0.059, 0.75, 1.9, 1.9, 0.2, 0.12, 0.086], "Ru from the precursor alone, if its residues can form solids, and its carbon graphite, with no barrier": [0.06, 1.4, 5.0, 21, 9.0, 0.61, 0.086], "atoms a nm² in a cycle with longer doses of Ru(Me-amd)2(CO)2": {"200 °C": {"times as long": [1, 10, 100], "Ru": [19, 170, 740]}}, "C left in broken ligands by its first dose": [12, 11, 3.8, 3.9, 4.1, 4.6, 6.7], "at_75_°C_where_the_cycles_give_no_growth": {"left_on_each_nm2": {"O*": 9.3, "Ru(CH3NC(CH3)NCH2)*": 2.6, "H*": 1.6, "OH*": 0.44}, "most_limiting_step": "Ru(CH3NC(CH3)NCH2)* → Ru* + CH3NC(CH3)NCH2*, in the dose and purge of H2. Its barrier on the bare face is 1.08 eV. Made ten times faster both ways, it raises the growth a few cycles later from 0.057 to 0.23, the most of 21 tried that pile up no residue. Over the last 20 of 200 more cycles the mean growth is 0.23 with that haste, and 0.057 without. It makes a bare adatom, which real growth may not need."}}, "rev-vdW-DF2, if every adsorbate crowds every other": {"50 to 225 °C": "no growth of Ru, with solid RuO2 favoured", "250 to 500 °C": "unlimited growth, with solid C favoured", "525 to 650 °C": "etching"}}, "one_simulated_cycle": {"about": "Cycle 4 of rev-vdW-DF2's simulation at 250 °C, on each nm². Only the largest amounts are given.", "doses": [{"dose": "Ru(Me-amd)2(CO)2", "gases_given_off_less_taken_up": {"H2(g)": 38, "CO(g)": 29, "CH3NC(CH3)NCH2(g)": 22, "Ru(Me-amd)2(CO)2(g)": -15, "HCN(g)": 14, "N2(g)": 0.36}, "left_after_its_purge": {"C2*": 7.7, "O*": 1.7, "CN*": 0.73}}, {"dose": "O3", "gases_given_off_less_taken_up": {"O2(g)": 25000000, "O3(g)": -17000000, "CO2(g)": 16}, "left_after_its_purge": {"O*": 16, "NO*": 0.64, "N*": 0.084}}, {"dose": "H2", "gases_given_off_less_taken_up": {"H2(g)": -16, "H2O(g)": 16}, "left_after_its_purge": {"O*": 1.3, "N*": 0.73}}]}, "simulated_window_up_to_400_°C": {"rev-vdW-DF2": "75 to 100 and 200 to 400 °C", "r²SCAN+rVV10": "150 to 400 °C", "optB88-vdW": "50 to 75, 125 and 250 to 400 °C", "RPBE": "none", "agreement": "The functionals disagree on whether there is one.", "rev-vdW-DF2, if every adsorbate crowds every other": "none", "what the precursor's own deposition leaves of each window if its carbon can also become graphite with no barrier": {"rev-vdW-DF2": "75 to 100 °C", "r²SCAN+rVV10": "150 °C", "optB88-vdW": "50 to 75 and 125 °C"}, "caveat": "Within rev-vdW-DF2's window, a long dose of the precursor by itself favours solid C. It might go on decomposing on that solid, which the model can't show, so a real window may end far lower.", "solids_within_a_cycle": "At 250 °C rev-vdW-DF2 favours solid C after Ru(Me-amd)2(CO)2, by 0.62 eV an atom; and RuO2 after O3, by 0.72 eV an atom. The model keeps such atoms on top, for another dose to remove, so a real film may be less pure, or that solid."}}